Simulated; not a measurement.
{"formula": "InN", "space_group": "P6_3mc", "property": "point defect", "of": {"defect": "N on In's site"}, "method": {"name": "r²SCAN supercell at one k-point, searched from several starting structures in PBEsol, corrected for its size, and set against HSE06's band edges, with the energies of the states that are stable or nearly so from a larger supercell of 140 atoms", "program": "VASP 6.6.1, with our DFT code for the band edges and the permittivity, and pydefect 0.10.1 for the correction", "known_error": "This sort of defect wasn't checked systematically, but donors' levels deeper than 0.1 eV were 0.4 eV from measured ones on average, and anion vacancies' 0.6 eV; formation energies were 0.5 eV off for Schottky and Frenkel pairs, nearly all in halides, and a like calculation of neutral oxygen vacancies was 0.8 eV off; those tests had no larger supercell and no host whose gap r²SCAN closes."}, "notes": ["Only the nearest neighbours are listed, so longer bonds may be left out."], "caution": "Some of these results are doubtful; see the notes after them.", "values": {"host_band_gap_eV": 0.67, "stable_charges": null, "transition_levels": [{"charges": "+1/0", "above_valence_band_eV": null, "below_conduction_band_eV": null}], "formation_energy_with_fermi_level_at_valence_band_top_eV": {"+1": 5.89, "0": null}, "formation_energy_with_fermi_level_in_mid_gap_eV": null, "growth_for_these_energies": {"chemical_potentials_from_elements_at_0_K_eV": {"N": -0.2, "In": 0.0}, "in_equilibrium_with": ["elemental In"]}, "unpaired_electrons": {"+1": 1}}, "structure": {"cell": {"a": 3.548, "c": 5.722}, "sites": [["In", "2b", "1/3", "2/3", 0], ["N", "2b", "1/3", "2/3", 0.3794]], "relaxed_in": "r²SCAN", "starting_structure": "a measured one from the Crystallography Open Database"}, "ground_state": {"method": "r²SCAN", "program": "our DFT code", "energy_above_hull_meV_per_atom": 0, "magnetic_order": "none"}, "notes_on_the_results": {"notes": ["Charges from +2 to 0 were calculated, in a supercell of 72 atoms whose images lie 10.6 Å apart. There, at one mean-value k-point, away from Γ, VASP relaxed ten defect structures with PBEsol, and then, with r²SCAN, the best at each charge that the defect held. A relaxation stops, often at its first step in the second functional, once it is predicted to gain under 4 meV more in the first or 8 meV in the second, and that gain is counted. One that runs out of steps may have up to 50 meV left. The size correction (after Kumagai and Oba) uses a static permittivity of 13.3 to 15.8 by axis, from our DFT code's perturbation theory with r²SCAN. That functional gives this crystal a direct gap of only 0.07 eV, so the permittivity is a rough one, from a coarse k-mesh that avoids the points of high symmetry.", "Aligned by the mean electrostatic potential, HSE06's valence-band top lies 0.47 eV below r²SCAN's, and its conduction-band bottom 0.12 eV above r²SCAN's, whose gap is 0.08 eV with the supercell's settings. Unless it is said below, a deep level stays put while those edges move, so its depth changes by that edge's shift.", "With r²SCAN, VASP also relaxed the states that are stable or nearly so in a larger supercell, of 140 atoms whose images lie 13.6 Å apart, and corrected them likewise. That changed their energies by +0.05 eV at +1. The results include those changes, while the structures and any other state's energy are the first cell's. Counting from the valence-band top, the first cell alone gave (+1/0) not settled.", "The level (+1/0) isn't given: a further electron may well be held like the one before it, but this method can't show how deeply. It isn't known whether the defect can turn negative. At a charge of +1 the electron has a wide orbital made of the band's own states, so that electron's energy is counted from the conduction-band bottom, and moves with it from r²SCAN to HSE06.", "At a charge of +1, with one unpaired electron, it has 3 N at 1.40 Å, where In had 4 N at 2.16 Å, and lies 0.7 Å off the site.", "At a charge of +2 it or the atoms near it can rearrange, but the best such structure that was found misses being stable by 0.37 eV where it comes nearest: it has 4 N at 1.53 to 1.60 Å, where In had 4 N at 2.16 Å.", "By these energies the crystal can't form from N₂ at 1000 K and 1 bar (−1.03 eV for N), so the growth that needs the least of that gas is taken, whether or not it is the best.", "These further numbers aren't settled. By r²SCAN's own states, at +2, +1 and 0, (+1/0) lies 0.74 eV inside the conduction band. A carrier in a wide orbital is counted from its band edge there, and moves with it from r²SCAN to HSE06. The energy of so spread an electron depends on the cell. At its one k-point, the perfect crystal's lowest empty level lies 1.30 eV above the conduction-band bottom.", "A separate search, for the crystal's doping limits, found this defect lower in the first supercell, with a formation energy at the valence-band top of 4.35 eV at a charge of +3 and 4.62 eV at +2. So which charges are stable isn't settled, nor is any level or energy that this undercuts.", "These numbers aren't settled, and are only for information. The charges that came out stable are +1 and 0. With the Fermi level at the valence-band top, the formation energy came out at 6.26 eV at a charge of +2 and 6.56 eV or less at 0. A bound isn't a run's energy, but that of the next charge with a weakly bound carrier added. In mid-gap the formation energy came out at 6.23 eV.", "The remaining notes are on the crystal's structure and ground state.", "In r²SCAN, a gap as narrow as this crystal's is often half the real one, or less."]}, "run_times": {"this_property": ["Our DFT code, r²SCAN single point, 2 runs (4 atoms): 3 s (196 k-points) and 9 s (4,332 k-points) on 4 vCPUs (AMD EPYC).", "Our DFT code, HSE06 single point with band energies, 2 runs (4 atoms, 320 k-points): 15 s (bands at 1 k-point) and 22 s (bands at 3 k-points) on 16 vCPUs (AMD EPYC).", "Our DFT code, r²SCAN single point with band energies (4 atoms, 320 k-points, bands at 4 k-points): 4 s on 4 vCPUs (AMD EPYC).", "Our DFT code, r²SCAN DFPT permittivity and Born charges with their ground state (4 atoms, 144 k-points): 38 s on 4 vCPUs (AMD EPYC).", "Our DFT code, r²SCAN DFPT Γ-point phonons with their ground state (4 atoms, 144 k-points): 2.7 min on 4 vCPUs (AMD EPYC).", "pydefect, finite-size charge corrections, 7 runs: 2 to 3 s each on 4 vCPUs (AMD EPYC), summing to 17 s.", "Its runs, timed or not, include those on the perfect crystal, and any on an element, but not those behind its hull of competing phases."]}}